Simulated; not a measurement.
{"material": "amorphous Ti₅₁Al₃₁Zr₁₈ oxide", "nominal_atomic_percent": {"Al": 10.9, "O": 64.85, "Ti": 17.93, "Zr": 6.33}, "how_its_cells_were_made": "The learned potential PET-MAD-S 1.6 cooled 6 melts of about 99 atoms (starting temperature 3000 to 3500 K) at 66 to 77 K/ps, with its pressure corrected to DFT's, to 45% of their starting temperature, and then to 300 K in a few ps. VASP, in r²SCAN+rVV10 without spin, then relaxed each glass's atoms and volume at 0 K. Springs kept the hot anions from pairing. So fast a quench leaves more disorder than a real glass has, and the composition may really crystallise or unmix.", "cell": "Number 3 of 6. One cell's values scatter about the glass's.", "atoms_in_the_cell": {"Al": 10, "O": 63, "Ti": 17, "Zr": 7}, "structure": {"method": "A learned potential's quench, last relaxed in r²SCAN+rVV10 by our DFT code.", "cubic_cell_side_angstrom": 10.232, "positions_angstrom": {"Al": [[1.06, 4.86, 0.3], [1.64, 1.02, 0.37], [1.3, 9.72, 7.82], [9.13, 4.53, 8.46], [9.05, 0.2, 1.44], [9.8, 2.65, 2.43], [1.73, 5.9, 3.52], [3.99, 9.13, 7.44], [9.27, 3.45, 5.57], [8.75, 1.37, 7.13]], "O": [[8.2, 1.8, 2.1], [4.27, 2.53, 2.55], [7.38, 4.98, 8.82], [4.65, 0.49, 8.21], [5.69, 8.46, 7.19], [2.7, 10.0, 0.96], [2.7, 5.02, 6.39], [9.16, 3.05, 7.57], [8.22, 7.31, 9.69], [2.4, 4.29, 3.75], [7.33, 9.83, 5.21], [0.82, 3.77, 1.78], [1.35, 6.49, 9.8], [0.72, 2.92, 5.61], [8.0, 10.02, 0.09], [2.81, 4.98, 1.06], [6.25, 1.49, 3.5], [2.7, 8.59, 8.73], [8.64, 6.53, 2.3], [4.78, 5.96, 2.61], [5.73, 8.9, 9.65], [1.65, 4.17, 8.93], [4.85, 0.6, 5.62], [3.48, 7.46, 6.57], [4.24, 6.28, 9.09], [6.41, 2.22, 7.65], [0.05, 0.45, 6.76], [0.04, 9.03, 1.45], [5.21, 9.36, 2.47], [2.69, 2.42, 0.41], [2.51, 9.77, 6.44], [10.01, 1.35, 3.77], [1.18, 6.92, 2.21], [6.25, 6.44, 0.46], [0.93, 7.83, 6.86], [0.22, 9.08, 9.16], [5.38, 0.92, 0.62], [9.18, 3.81, 3.73], [9.51, 4.81, 10.19], [2.48, 1.58, 4.26], [4.49, 3.39, 5.48], [3.71, 7.7, 1.18], [8.44, 9.62, 2.95], [7.04, 2.37, 9.94], [5.6, 7.5, 4.6], [8.2, 7.74, 7.2], [7.42, 4.41, 1.89], [4.33, 3.33, 8.37], [2.8, 2.14, 6.88], [0.59, 6.65, 4.67], [8.33, 7.3, 4.69], [8.25, 1.97, 5.53], [8.71, 5.11, 5.72], [3.1, 6.74, 4.25], [10.2, 5.68, 7.63], [0.15, 1.37, 1.16], [5.79, 5.79, 6.95], [6.42, 4.9, 4.36], [7.82, 0.12, 7.96], [0.72, 9.26, 4.48], [1.65, 1.0, 8.85], [3.29, 9.11, 3.98], [5.26, 4.03, 0.43]], "Ti": [[4.43, 7.72, 3.15], [6.08, 3.63, 8.98], [2.78, 3.46, 2.02], [4.76, 2.01, 6.76], [0.94, 0.85, 5.05], [9.58, 6.74, 6.26], [6.36, 0.66, 9.11], [4.53, 5.87, 0.77], [8.0, 5.31, 3.81], [8.68, 8.9, 9.01], [4.59, 9.48, 0.72], [7.91, 0.89, 3.99], [2.62, 2.69, 8.71], [8.01, 5.76, 0.76], [2.19, 8.19, 5.3], [6.92, 8.24, 5.75], [2.48, 3.41, 5.5]], "Zr": [[6.2, 6.96, 8.6], [6.27, 2.64, 1.69], [2.23, 6.41, 7.95], [4.73, 5.58, 5.39], [4.31, 0.72, 3.76], [1.66, 8.19, 0.55], [9.79, 8.05, 3.21]]}}, "density": {"method": "The volume that VASP's r²SCAN+rVV10 gave after the learned potential's quench.", "known_error": "It was 4% from the measured density (root mean square) in 45 oxide glasses and dense films.", "g_per_cm3": 4.23}, "thermal_conductivity": {"method": "Calculated by the harmonic theory of Allen and Feldman, in r²SCAN+rVV10 without spin, by our plane-wave PAW DFT code. That relaxed the cell's atoms again at its volume, to 0.003 eV/Å, and found its force constants by perturbation theory, at 500 eV and Γ. They were interpolated to 4×4×4 wavevectors, with the long-ranged forces of the Born charges. A mode's diffusivity sums its couplings to the others by the heat flux, and we gave that sum's delta function a Gaussian's standard deviation of 1.3 meV, which is four spacings of the lower half of the modes. The modes have Bose–Einstein statistics, and the structure is frozen at every temperature. Anharmonicity, the long free paths of sound waves, any electrons' heat and a film's interfaces are left out.", "known_error": "It usually reads low, and it failed its check on films. For about 55 bulk oxide glasses at room temperature, it gave a median 0.8 of the measured value, and 0.65 to 1.1 for eight in ten. About a quarter of those were measured as diffusivities, which we multiplied by our own heat capacities. For 19 oxide and nitride films the median was 0.8 too, but that range was 0.5 to 1.6, and it predicted the changes between one laboratory's films no better than assuming none. In–Zn and In–Ga–Zn oxides read 0.45 to 0.75, and no oxide of Hf or Zr could be checked. Other temperatures are nearly unchecked, and the cold values can be much lower still, as Si₃N₄'s was at 100 K.", "at_300_k_w_per_m_k": 1.26, "along_x_y_and_z_at_300_k_w_per_m_k": [1.21, 1.22, 1.35], "by_temperature_w_per_m_k": {"100 K": 0.515, "150 K": 0.791, "200 K": 0.999, "250 K": 1.15, "300 K": 1.26, "400 K": 1.4, "500 K": 1.48, "600 K": 1.53}}, "dielectric_response": {"method": "Perturbation theory in r²SCAN+rVV10 by our DFT code, on a shifted 2×2×2 mesh, with the ions' part from the harmonic modes at Γ. One soft mode can dominate that part in a cell.", "known_error": "These weren't themselves checked against measurements. In 356 oxide cells both constants were a median 2% above those of a method in VASP, whose static constant erred by about 25% against measured oxides. That one was 1.6 to 1.8 times too high for five of nine films with much La or Zr, and only 0.4 to 0.6 of the four highest measured constants, those of Nb₂O₅, SrTa₂O₆, LaLuO₃ and a bismuth borate.", "electronic_dielectric_constant": 4.75, "static_dielectric_constant": 21.7, "mean_born_charges_e": {"Al": 3.22, "O": -2.42, "Ti": 4.87, "Zr": 5.35}}, "run_times": ["r²SCAN+rVV10 relaxation, perturbation theory with a field and Allen–Feldman sums in our DFT code (97 atoms): 422 s on 16 vCPUs (AMD EPYC)."]}